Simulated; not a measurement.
{"material": "amorphous Ge₃₇S₅₀Se₁₃", "family": "selector and phase-change alloys", "design": {"base": "S", "second": "Ge", "second_percent": 37, "third": "Se", "third_percent": 13, "fourth": null, "fourth_percent": 0}, "nominal_atomic_percent": {"Ge": 37.0, "S": 50.0, "Se": 13.0}, "method": "One cell of this glass, which learned potentials quenched from the melt and DFT then relaxed. One cell's values scatter about the glass's. The melts were cooled under a load, which was chosen to bring six trial glasses near their measured densities. So fast a quench leaves more disorder than a real glass has, and the composition may really crystallise or unmix. VASP then calculated the cells in r²SCAN+rVV10 at one k-point, without spin. A cell counts as relaxed if no force is over 0.15 eV/Å. A learned potential proposes how the ions follow a strain or a field, and directions in which it slides are pinned. That can leave one cell's modulus a fifth too high. The moduli are Voigt's averages, an upper bound. Neighbours are counted within 0.4 Å of the sum of their covalent radii but not across four-membered rings, and their means are over the atoms. The mean bond length averages each kind of bond's median. The formation energy is from the elements' crystals and molecules, whose runs had their own cutoff and k-meshes, with no correction. The electrons' responses are plain r²SCAN's. The spectrum is of independent electrons on a finer mesh, with the empty bands raised by HSE06's shift. Tauc's line is fitted where α is 100,000 to 400,000 per cm. The index is at 1550 nm, from that spectrum alone. The index leaves out the defects' absorption, below the Tauc gap or under 0.25 eV in r²SCAN. A nearly gapless cell's index can be a fifth from the others'.", "check_against_measurements": {"summary": "Against measurements on chalcogenide films and glasses, this method's mean error, and its root-mean-square error in a change, were: density 3% low and 4% (32 cases, and 1 with no value); Young's modulus 14% low and 20% (32 cases); index 7% high and 11% (18 cases); dielectric constant κ 4% high and 24% (8 cases, and 2 with no value); Tauc gap 22% low and 29% (27 cases). Over amorphous materials of all sorts, they were 1% high and 2% for 50 bond lengths, and 1% high and 13% for 53 coordination numbers. Between like materials the Tauc gap did no better than predicting no change. There were too few cases to judge dielectric constant κ. No formation energy or thermal conductivity was compared.", "properties": {"density": {"bar": "met", "least_change_taken_as_resolved": "10%"}, "Young's modulus": {"bar": "missed, with an error in a change of 20%, against a bar of 13% and 44% for predicting no change", "least_change_taken_as_resolved": "22%"}, "refractive index": {"bar": "missed, with an error in a change of 11%, against a bar of 3.5% and 22% for predicting no change", "least_change_taken_as_resolved": "13%"}, "mean bond length": {"bar": "missed, with an error in a change of 2.7% among films, against a bar of 2% and 22% for predicting no change", "least_change_taken_as_resolved": "4%"}, "mean coordination number": {"bar": "missed, with an error in a change of 13% (15% among films), against a bar of 10% and 69% for predicting no change", "least_change_taken_as_resolved": "17%"}}, "failed": {"Tauc gap, between like materials": "an error in a change of 29%, against a bar of 9% and 24% for predicting no change"}}, "atoms_in_the_cell": {"Ge": 37, "S": 50, "Se": 13}, "density_g_per_cm3": 3.31, "youngs_modulus_gpa": 22.149, "mean_coordination": 2.68, "mean_bond_length_angstrom": 2.275, "formation_energy_ev_per_atom": -0.259, "static_dielectric_constant": 9.169, "refractive_index": 2.333, "tauc_gap_ev": 2.216, "bulk_modulus_gpa": 15.186, "shear_modulus_gpa": 8.811, "electronic_dielectric_constant": 5.423, "hse06_gap_between_levels_at_gamma_ev": 1.842, "failures": [], "structure_from_the_learned_potential": {"cubic_cell_side_angstrom": 13.706, "positions_angstrom": {"Ge": [[2.959, 12.553, 2.663], [12.334, 1.53, 1.583], [0.322, 1.897, 11.774], [5.143, 1.445, 1.706], [10.568, 9.533, 10.301], [12.523, 1.282, 7.616], [2.013, 10.948, 5.659], [3.712, 3.886, 13.237], [7.712, 3.281, 4.879], [10.968, 1.656, 12.648], [9.117, 10.574, 2.173], [3.699, 7.925, 6.304], [4.868, 3.528, 10.022], [0.729, 12.285, 9.165], [4.936, 8.759, 12.354], [0.289, 0.078, 4.579], [6.673, 6.805, 4.748], [2.26, 6.957, 0.019], [4.073, 10.851, 8.39], [7.08, 0.079, 5.633], [0.681, 4.334, 8.335], [11.978, 7.217, 8.897], [12.106, 4.86, 6.277], [12.931, 7.391, 1.306], [7.354, 5.665, 11.731], [9.784, 7.146, 3.093], [8.103, 10.277, 4.874], [1.029, 10.096, 0.711], [5.424, 2.366, 4.102], [9.603, 12.067, 12.632], [8.076, 8.436, 12.827], [4.496, 4.481, 6.569], [6.912, 2.598, 12.579], [10.022, 1.534, 5.732], [7.115, 10.699, 10.394], [12.571, 4.852, 2.682], [2.527, 10.875, 11.402]], "S": [[3.453, 6.143, 7.624], [1.297, 12.224, 1.195], [10.342, 2.317, 0.991], [9.584, 0.308, 11.507], [0.013, 11.634, 5.088], [13.562, 0.753, 9.54], [2.145, 0.716, 3.546], [11.128, 5.961, 1.232], [6.171, 8.2, 0.369], [0.131, 6.671, 13.134], [6.234, 8.66, 10.485], [4.953, 0.432, 5.19], [5.13, 9.493, 6.992], [10.981, 13.533, 7.123], [8.978, 10.645, 9.198], [12.72, 0.316, 13.368], [9.768, 12.429, 1.114], [2.217, 12.956, 10.804], [8.051, 8.214, 5.815], [11.82, 3.421, 8.042], [11.239, 10.678, 12.093], [12.102, 3.194, 11.572], [2.706, 9.599, 9.57], [4.894, 12.915, 1.693], [4.22, 2.794, 8.006], [7.509, 11.265, 12.546], [0.532, 5.164, 6.122], [0.158, 6.577, 3.164], [6.676, 5.127, 6.336], [4.26, 10.834, 12.751], [5.705, 1.683, 10.953], [4.576, 7.411, 4.304], [9.56, 8.678, 1.118], [7.153, 1.305, 0.633], [10.192, 10.568, 4.125], [3.468, 1.817, 0.219], [2.907, 3.93, 11.151], [5.902, 4.474, 13.393], [7.015, 10.51, 2.958], [0.553, 1.517, 6.235], [3.519, 10.9, 4.034], [2.913, 5.163, 1.155], [10.968, 6.623, 6.986], [0.726, 9.9, 12.225], [0.106, 6.224, 9.557], [6.13, 5.304, 9.802], [12.217, 9.454, 8.803], [2.756, 12.359, 7.295], [3.699, 3.778, 4.629], [12.72, 9.575, 1.545]], "Se": [[3.419, 7.107, 11.695], [7.774, 1.835, 7.074], [10.988, 4.216, 4.285], [7.498, 11.705, 6.647], [8.552, 0.521, 3.886], [5.602, 12.288, 9.493], [10.352, 7.207, 10.671], [1.484, 8.71, 6.179], [0.27, 3.2, 1.77], [7.598, 5.944, 2.783], [8.795, 3.632, 11.698], [11.927, 0.178, 3.447], [2.67, 8.658, 1.6]]}}, "structure_relaxed_by_dft": {"cubic_cell_side_angstrom": 13.869, "positions_angstrom": {"Ge": [[2.947, 12.625, 2.594], [12.391, 1.717, 1.725], [0.22, 3.186, 13.088], [5.185, 1.358, 1.62], [10.72, 9.653, 10.571], [12.824, 1.323, 7.612], [2.131, 11.089, 5.717], [3.795, 3.843, 13.294], [7.93, 3.061, 4.503], [10.892, 2.101, 12.826], [9.192, 10.836, 2.11], [3.84, 8.008, 6.316], [4.954, 3.494, 10.044], [0.645, 12.592, 9.262], [4.908, 8.734, 12.46], [0.303, 0.054, 4.561], [6.816, 6.898, 4.738], [2.299, 6.955, 0.042], [4.153, 10.878, 8.503], [7.303, 0.044, 5.606], [0.705, 4.402, 8.481], [12.219, 7.303, 9.334], [12.196, 5.066, 6.591], [13.097, 7.491, 1.426], [7.374, 5.604, 11.888], [9.858, 7.486, 3.097], [8.226, 10.413, 4.874], [1.043, 10.13, 0.657], [5.531, 2.253, 4.032], [9.397, 12.249, 12.629], [8.09, 8.407, 13.035], [4.713, 4.514, 6.52], [7.025, 2.323, 12.559], [10.437, 1.431, 5.452], [7.164, 10.585, 10.556], [12.538, 5.091, 3.037], [2.469, 10.909, 11.474]], "S": [[3.538, 6.14, 7.517], [1.302, 12.272, 1.118], [10.436, 2.578, 1.351], [8.775, 13.806, 11.351], [0.086, 11.827, 5.317], [0.07, 0.948, 9.475], [2.198, 0.628, 3.527], [11.24, 6.126, 1.418], [6.091, 8.108, 0.339], [0.134, 6.661, 13.448], [6.197, 8.575, 10.594], [5.144, 0.332, 5.184], [5.266, 9.535, 7.108], [11.244, 13.761, 7.103], [9.001, 10.383, 9.319], [13.29, 0.975, 13.707], [9.728, 12.661, 0.971], [2.133, 13.022, 10.986], [8.194, 8.342, 5.811], [12.099, 3.453, 8.226], [11.244, 11.039, 12.213], [12.182, 3.986, 12.29], [2.71, 9.641, 9.641], [4.884, 12.991, 1.605], [4.393, 2.823, 7.964], [7.546, 10.893, 12.769], [0.449, 5.352, 6.291], [0.053, 6.805, 3.386], [6.87, 5.18, 6.249], [4.208, 10.82, 12.847], [5.759, 1.583, 10.888], [4.723, 7.553, 4.299], [9.637, 8.92, 1.046], [7.176, 1.103, 0.528], [10.291, 10.802, 4.068], [3.496, 1.789, 0.189], [2.995, 3.847, 11.201], [6.025, 4.243, 13.46], [7.106, 10.693, 2.976], [0.425, 1.764, 5.974], [3.516, 10.975, 3.98], [3.046, 5.137, 1.084], [11.049, 6.721, 7.501], [0.685, 9.888, 12.344], [0.227, 6.281, 9.8], [6.231, 5.259, 9.887], [12.424, 9.546, 9.126], [2.957, 12.427, 7.347], [3.872, 3.719, 4.61], [12.875, 9.683, 1.508]], "Se": [[3.321, 7.141, 11.806], [8.112, 1.931, 6.825], [10.881, 4.659, 4.649], [7.723, 11.846, 6.686], [8.671, 0.496, 3.744], [5.724, 12.242, 9.661], [10.684, 7.351, 11.185], [1.63, 8.833, 6.24], [0.128, 3.403, 2.316], [7.749, 6.183, 2.718], [8.876, 3.521, 11.768], [12.182, 13.813, 3.298], [2.662, 8.679, 1.616]]}}, "run_times": ["melt and quench on a learned NEP in LAMMPS, and an anneal on PET-MAD-S 1.6, 6 runs (100 atoms): 1,363 to 1,532 s each on 4 vCPUs (AMD EPYC).", "r²SCAN+rVV10 relaxation in VASP, 6 runs (100 atoms): 453 to 2,071 s each on 16 vCPUs (AMD EPYC).", "r²SCAN response to a field in VASP, 4 runs (100 atoms): 1,258 to 2,310 s each on 16 vCPUs (AMD EPYC, Intel Xeon).", "r²SCAN+rVV10 force constants in VASP, 4 runs (100 atoms): 515 to 964 s each on 16 vCPUs (AMD EPYC).", "r²SCAN+rVV10 elastic constants in VASP, 6 runs (100 atoms): 658 to 1,101 s each on 16 vCPUs (AMD EPYC, Intel Xeon).", "HSE06 levels in VASP, 4 runs (100 atoms): 191 to 275 s each on 16 vCPUs (AMD EPYC).", "r²SCAN optical spectrum in VASP, 4 runs (100 atoms): 461 to 947 s each on 16 vCPUs (AMD EPYC)."]}